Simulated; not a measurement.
{"formula": "Sc2VO4(AsO4)", "space_group": "I-4m2", "property": "Seebeck coefficient against doping and temperature", "of": {"carriers": "holes"}, "method": {"name": "Boltzmann equation at a constant relaxation time, on HSE06's bands with spin–orbit coupling, as our own script fitted them to its levels and r²SCAN's", "program": "The DFT code and BoltzTraP2 26.3.1", "known_error": "In our only tests with gaps over 1 eV in r²SCAN, on three oxides and TiCoSb, whose gaps reach 2.2 eV, it fell short of all 14 measured coefficients, typically by a third."}, "notes": ["BoltzTraP2 interpolated the bands from 76 k-points that symmetry leaves distinct, and misses further points near the edges by about 1 meV.", "Each mass is that of one parabolic band with as many holes and the same conductivity or Seebeck coefficient.", "The values without an axis are for grains of all orientations side by side.", "While one sign of carrier conducts, the coefficient depends on how the relaxation time changes with energy, and not on its length. The second set of values has scattering in proportion to the density of states, which in doped crystals missed measurements by more, nearly always falling short, and sometimes had the wrong sign.", "Doping only moves the Fermi level in the static crystal's bands, which is crude at 10²¹ per cm³. Phonon drag and polarons are left out, and whether the crystal can be so doped or so heated isn't calculated.", "The remaining notes are on the crystal's structure and ground state.", "In our tests on thirteen oxides of pentavalent V, the gap in r²SCAN was from 13% narrower than the measured one to 30% wider, and more often wider."], "caution": "Some of these results are doubtful; see the notes after them.", "structure": {"cell": {"a": 6.753, "c": 6.119}, "sites": [["Sc", "2a", 0, 0, 0], ["Sc", "2c", 0, 0.5, 0.25], ["V", "2b", 0, 0, 0.5], ["As", "2d", 0, 0.5, 0.75], ["O", "8i", 0.1915, 0, 0.6806], ["O", "8i", 0.3123, 0, 0.0687]], "relaxed_in": "r²SCAN", "starting_structure": "a calculated one, made by putting other elements into a structure from the Materials Project or the Crystallography Open Database and relaxing it with the learned potential PET-OMat"}, "values": {"net_doping_per_cm3": [1e+18, 1e+19, 1e+20, 1e+21], "seebeck_coefficient_microvolt_per_K": {"300 K": [666, 468, 274, 109], "600 K": [772, 574, 378, 197], "900 K": [839, 640, 443, 253]}, "seebeck_coefficient_with_scattering_by_density_of_states_microvolt_per_K": {"300 K": [616, 418, 225, 62], "600 K": [701, 502, 306, 122], "900 K": [759, 561, 363, 175]}, "seebeck_coefficient_by_axis_microvolt_per_K": {"a": {"300 K": [659, 461, 267, 103], "600 K": [761, 563, 367, 186], "900 K": [826, 628, 430, 241]}, "c": {"300 K": [699, 501, 304, 130], "600 K": [809, 611, 414, 229], "900 K": [872, 674, 476, 283]}}, "conductivity_over_relaxation_time_1e18_per_ohm_m_s": {"300 K": [0.0085, 0.085, 0.85, 8.1], "600 K": [0.0079, 0.079, 0.78, 7.5], "900 K": [0.0071, 0.071, 0.7, 6.8]}, "conductivity_over_relaxation_time_by_axis_1e18_per_ohm_m_s": {"a": {"300 K": [0.011, 0.11, 1.0, 9.4], "600 K": [0.0091, 0.091, 0.9, 8.3], "900 K": [0.0077, 0.077, 0.77, 7.3]}, "c": {"300 K": [0.0045, 0.045, 0.46, 5.6], "600 K": [0.0054, 0.055, 0.55, 5.8], "900 K": [0.0058, 0.058, 0.58, 5.9]}}, "fermi_level_below_the_valence_band_top_eV": {"300 K": [-0.14, -0.08, -0.01, 0.08], "600 K": [-0.33, -0.21, -0.09, 0.05], "900 K": [-0.56, -0.38, -0.2, 0.0]}, "conductivity_mass_in_electron_masses": {"300 K": [3.3, 3.3, 3.3, 3.5], "600 K": [3.6, 3.6, 3.6, 3.8], "900 K": [4.0, 4.0, 4.0, 4.1]}, "seebeck_mass_in_electron_masses": {"300 K": [3.8, 3.8, 3.8, 4.0], "600 K": [4.3, 4.3, 4.4, 4.7], "900 K": [4.8, 4.8, 4.8, 5.0]}, "highest_power_factor_over_relaxation_time_1e10_W_per_m_K2_s": {"300 K": 9.7, "600 K": 29, "900 K": 44}, "doping_at_that_power_factor_per_cm3": {"300 K": 1e+21, "600 K": 1e+21, "900 K": 1e+21}, "seebeck_coefficient_at_that_power_factor_microvolt_per_K": {"300 K": 109, "600 K": 197, "900 K": 253}, "gap_of_these_bands_eV": 4.77}, "ground_state": {"method": "r²SCAN", "program": "dft", "energy_above_hull_meV_per_atom": 1, "magnetic_order": "none"}, "notes_on_the_results": {"notes": ["The bands are r²SCAN's, corrected by a fit to HSE06's own levels at 45 k-points. Near the edges the fit misses a point that is left out of it by about 3 meV, on average.", "The bands have a gap of 4.77 eV, against a gap of 3.55 eV in r²SCAN with spin–orbit coupling.", "Within 0.3 eV of their top, the valence bands have maxima at Γ (one valley) and at a point near k = (0.01, 0, 0.37) (2 valleys, shared by 2 bands, 0.21 eV lower). Here k is in the reciprocal axes of the conventional cell. Valleys with a barrier of under 15 meV between them count as one.", "The highest power factor is sought among the dopings of 10¹⁷ to 10²¹ per cm³ that give the coefficient the carriers' own sign, and leave the Fermi level within 0.5 eV of the gap. At 300, 600 and 900 K it is still rising at one of those limits."]}, "run_times": {"this_property": ["r²SCAN+SOC single point with band energies, 2 runs (12 atoms, 4×4×4 k-mesh): 12 s (bands at 36 k-points) and 13 s (bands at 65 k-points) on 16 vCPUs.", "r²SCAN+SOC single point with band energies (12 atoms, 4×4×4 k-mesh, bands at 6 k-points): 35 s on 4 vCPUs (Intel Xeon).", "Gaussian-process model of a hybrid's correction to the bands, 3 runs: 1 to 2 s each on 4 vCPUs (AMD EPYC), summing to 4 s.", "HSE06+SOC single point with band energies, 2 runs (12 atoms, 3×3×3 k-mesh, light settings): 60 s (bands at 22 k-points) and 2.0 min (bands at 17 k-points) on 16 vCPUs.", "BoltzTraP2, band interpolation and Boltzmann transport (12 atoms, 22 bands, 76 irreducible k-points): 14 s on 4 vCPUs (AMD EPYC).", "BoltzTraP2, band interpolation and search for valleys (12 atoms, 22 bands, 76 irreducible k-points): 3 s on 4 vCPUs (AMD EPYC).", "Together these used 59 vCPU-minutes."]}}